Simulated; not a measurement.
{"formula": "Lu2MnSe4", "space_group": "Fd-3m", "property": "lattice thermal conductivity", "of": {"temperature_K": 600}, "method": {"name": "the phonons' Boltzmann equation with three-phonon, four-phonon and isotope scattering but none by spins, and wave-like tunnelling between branches, on forces from r²SCAN+rVV10", "program": "The DFT code, phono3py 4.13 and FourPhonon 1.3, with our own scripts for the force constants", "known_error": "In our test of r²SCAN near 300 K on 44 crystals that are bonded in three dimensions, it lay typically 13% above single crystals' measured values and 50% above polycrystals', and one in ten was off by a factor of 2. None of those was a metal or a magnet, or held hydrogen."}, "notes": ["The crystal is taken as perfectly ordered, and any mixing of its elements on one kind of site, as in a solid solution, would usually lower the conductivity, and greatly if their masses differ widely.", "The conductivity is a mean over directions, for the perfect lattice as it is at 0 K, whether or not that survives to this temperature.", "The force constants were fitted to the forces in 22 randomly displaced supercells, with Born charges found by perturbation theory with PBEsol+U, on the crystal as relaxed in that, with a U of 3.9 eV on Mn.", "The strongest bonds set the cubic forces' share, which says little of a loosely held atom.", "The carriers' medians are weighted by the heat that each mode carries, and that of the free path needn't be the product of the other two. These medians follow whichever modes still carry the heat, so more scattering can raise them.", "Branches are counted from the lowest at each wavevector.", "The phonons' mesh has 729 wavevectors, and a listed mode's share of the heat is that of all its equivalent wavevectors together. The modes nearest Γ also stand for the longer waves that the mesh misses, so their shares, and those of the lowest frequencies, depend on the mesh. The four-phonon rates are sampled at random, so the lifetime and share of a mode that is scattered mostly that way can be far off.", "Tunnelling between branches is in the conductivity, and is left out of the shares of the heat and of the medians.", "The heat capacity and the diffusivity too are the vibrations' alone.", "Wavevectors q are in the reciprocal axes of the conventional cell.", "The remaining notes are on the crystal's structure and ground state.", "Without a U, the gap in r²SCAN+rVV10 of a compound with moments on an open d shell can be several times too narrow.", "r²SCAN+rVV10 can choose the wrong magnetic order, or give one to a crystal that really has none."], "values": {"conductivity_W_per_m_K": 2.1, "isotopically_pure_conductivity_W_per_m_K": 2.2, "conductivity_in_100_nm_grains_W_per_m_K": 1.4, "frequency_below_which_heat_is_carried_in_100_nm_grains_cm-1": {"50%": 38, "90%": 95}, "percent_of_heat_by_the_lowest_three_branches_in_100_nm_grains": 62, "lattice_thermal_diffusivity_mm2_per_s": 1.4, "isochoric_heat_capacity_MJ_per_m3_K": 1.57, "heat_carriers": {"median_free_path_nm": 48, "median_speed_km_per_s": 1.8, "median_lifetime_ps": 22, "percent_of_heat_capacity_that_carries_half_the_heat": 0.69}, "frequency_below_which_heat_is_carried_cm-1": {"50%": 29, "90%": 72}, "percent_of_heat_by_frequency_cm-1": {"0 to 20": 23, "20 to 40": 47, "40 to 60": 14, "60 to 80": 8, "80 to 100": 2, "100 to 120": 1, "over 120": 5}, "percent_of_heat_by_branch": {"1": 22, "2": 29, "3": 24, "4": 2, "5": 1, "6": 8, "7 to 42": 15}, "modes_that_carry_the_most_heat": [{"branch": 3, "at": "q = (1/9, 1/9, 1/9)", "equivalent_wavevectors": 8, "frequency_cm-1": 22, "speed_km_per_s": 3.9, "lifetime_ps": 66, "percent_of_heat": 11.3}, {"branch": 3, "at": "q = (2/9, 0, 0)", "equivalent_wavevectors": 6, "frequency_cm-1": 23, "speed_km_per_s": 3.4, "lifetime_ps": 42, "percent_of_heat": 4.0}, {"branch": 3, "at": "q = (1/3, 1/9, 1/9)", "equivalent_wavevectors": 24, "frequency_cm-1": 39, "speed_km_per_s": 3.1, "lifetime_ps": 16, "percent_of_heat": 3.7}, {"branch": 2, "at": "q = (1/9, 1/9, 1/9)", "equivalent_wavevectors": 8, "frequency_cm-1": 9, "speed_km_per_s": 1.6, "lifetime_ps": 120, "percent_of_heat": 3.6}, {"branch": 1, "at": "q = (1/9, 1/9, 1/9)", "equivalent_wavevectors": 8, "frequency_cm-1": 9, "speed_km_per_s": 1.6, "lifetime_ps": 120, "percent_of_heat": 3.6}, {"branch": 1, "at": "q = (2/9, 0, 0)", "equivalent_wavevectors": 6, "frequency_cm-1": 13, "speed_km_per_s": 2.0, "lifetime_ps": 110, "percent_of_heat": 3.6}, {"branch": 2, "at": "q = (2/9, 0, 0)", "equivalent_wavevectors": 6, "frequency_cm-1": 13, "speed_km_per_s": 2.0, "lifetime_ps": 110, "percent_of_heat": 3.6}, {"branch": 3, "at": "q = (2/9, 2/9, 0)", "equivalent_wavevectors": 12, "frequency_cm-1": 34, "speed_km_per_s": 3.4, "lifetime_ps": 24, "percent_of_heat": 3.5}], "heat_capacity_weighted_anharmonic_linewidth_percent_of_frequency": 2.9, "cubic_forces_at_classical_thermal_displacements_percent_of_harmonic": 28, "four_phonon_percent_of_heat_carrying_phonons_scattering": 19, "tunnelling_percent_of_conductivity": 9}, "structure": {"origin_choice": 2, "cell": {"a": 11.35}, "sites": [["Lu", "16c", 0, 0, 0], ["Mn", "8b", 0.375, 0.375, 0.375], ["Se", "32e", 0.2457, 0.2457, 0.2457]], "relaxed_in": "r²SCAN+rVV10", "starting_structure": "a calculated one from the Materials Project"}, "ground_state": {"method": "r²SCAN+rVV10", "program": "dft", "energy_above_hull_meV_per_atom": 9, "magnetic_order": "antiferromagnetic"}, "notes_on_the_results": {"notes": ["The forces are those of the antiferromagnetic state that was calculated, at 0 K. Its spins then have less symmetry than the crystal, so the fit averages the force constants over their domains, and misses the harmonic forces by 0.9%. Heat that the spins carry is left out, and so is their scattering of phonons. That scattering would lower the lattice's part, above all where the spins are disordered. In our test at 300 K, MnF₂, MnO and MnTe, and NiO and Fe₂O₃ with a U, came out at 0.7 to 1.4 times their measured conductivities, but Cr₂O₃ at 3.4 times.", "The conductivity would be 24% higher without four-phonon scattering, and unchanged in the relaxation-time approximation.", "Our own correction for the longest sound waves, which phono3py's mesh samples poorly, gives 13% of the conductivity.", "The grains' walls are taken to scatter every phonon. The conductivity in grains includes 0.20 W/(m K) of tunnelling, which was calculated again with the walls' scattering added to the modes' widths.", "Tunnelling isn't calculated again for the mean values without four-phonon scattering and with one isotope of each element, but is held at 0.20 W/(m K).", "By the fitted force constants, the lowest optical mode at Γ is 44 cm⁻¹, with 69% of its kinetic energy on Lu and 31% on Se; and the lowest mode of the waves that double the cell, at L, is 32 cm⁻¹, moving the atoms mostly across the wavevector, with 56% of its kinetic energy on Lu and 41% on Se. Under 40 cm⁻¹ the fit can be off by tens of cm⁻¹, and can hide a weak instability. A mode can be low because its atoms are heavy, so these shares needn't show which atom is held most loosely.", "A separate calculation of its harmonic spectrum, by frozen waves, found no imaginary mode at its own wavevectors."]}, "run_times": {"this_property": ["Drawing of randomly displaced supercells: 2 s on 4 vCPUs (AMD EPYC).", "r²SCAN+rVV10 single point, 26 runs (spin-polarised): from 46 s (84 atoms, 4 k-points) to 6.9 min (140 atoms, 2×2×2 k-mesh) on 16 vCPUs (AMD EPYC), summing to 60 min.", "PBEsol+U single point (28 atoms, 18 k-points, spin-polarised): 30 s on 4 vCPUs (AMD EPYC).", "PBEsol+U single point (28 atoms, 64 k-points, spin-polarised): 16 s on 16 vCPUs (AMD EPYC).", "PBEsol+U relaxation (28 atoms, 18 k-points, spin-polarised, 4 steps): 19 s on 16 vCPUs (AMD EPYC).", "PBEsol+U single point with band energies, 2 runs (28 atoms, 64 k-points, spin-polarised): 17 s (bands at 5 k-points) and 71 s (bands at 44 k-points) on 16 vCPUs (AMD EPYC).", "PBEsol+U DFPT permittivity and Born charges with their ground state (28 atoms, 36 k-points, further k-points of its own for the field's response, spin-polarised): 3.4 min on 16 vCPUs (AMD EPYC).", "phono3py and FourPhonon, phonon Boltzmann transport with three-phonon scattering and randomly sampled four-phonon processes, after a fit of force constants to given forces (14 atoms, 729 three-phonon q-points): 2.3 min on 16 vCPUs (AMD EPYC).", "Together these used 18 vCPU-hours."]}}